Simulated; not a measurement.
{"material": "amorphous SiO₂/largely crystalline HfO₂ with an oxide layer of 75% Ti and 25% Sr", "family": "dipole layers between amorphous silica and largely crystalline hafnia", "design": {"dopant": "Ti", "codopant": "Sr", "share": 25}, "added_cations_1e14_per_cm2": {"Sr": 1.81, "Ti": 5.44}, "method": "Learned potentials made this structure. NEP89 quenched the two films, and PET-MAD relaxed them, and then, with every mass set to 25 u, melted the middle of the stack at 5000 K, held it at 3200 K for 4.5 ps, cooled it to 1400 K in 9 ps and then to 100 K, and relaxed it. r²SCAN at 500 eV (PAW, Γ point, dipole correction) then relaxed it for up to 12 steps, towards 0.12 eV/Å. Atoms tagged 0 stayed where the potentials put them, and those tagged 2 moved as one body. The undoped stacks' and crystalline oxides' values were calculated beforehand in the DFT code, with the same PAW files. A threshold shift is the vacuum step of a blank, which is the same stack with a layer of HfO₂, less this stack's.", "check_against_measurements": "This method missed its check: for six elements, differences between mean shifts were 0.32 V off, where 0.25 was allowed and predicting no change gives 0.44. That supports a large change's direction, and not its size. The other quantities are unchecked. Measured with Sr alone, in other stacks: the most negative of five caps of unknown dose (Kirsch et al., Applied Physics Letters, 2008), whose shifts were 0.25 to 0.6 V in size (Sivasubramani et al., VLSI Symposium 2007). Measured with Ti alone, in other stacks: about +0.25 V for 1 nm of its oxide (Maeng et al., Applied Physics Letters 96, 082905, 2010).", "limits": "There is no silicon channel, gate metal or fixed charge, and the layer was put at the interface by hand. The potentials have no explicit long-range electrostatics. PET-MAD's energies favour large dipoles more than r²SCAN's do, so it probably exaggerates differences between layers. The slab's free faces can set its gap. The melt's height is fixed by an assumed volume for each oxide, which the added thickness mostly repeats.", "note": "This is one small glass. Its step scatters from glass to glass by 0.6 to 1.2 V, depending on the layer, so only the mean of many is a prediction. A state's shares are as the DFT code divides it among the atoms, and another division would give other shares.", "zero_of_the_shifts": "The blank only adds HfO₂ to HfO₂, which should shift nothing, yet its vacuum step lies 0.26 ± 0.05 V from that of the stack with no layer, for an unknown cause. So the zero of these shifts is unsure by about that much, and those from the blank were mostly more negative than the measured ones.", "threshold_shift_of_all_cells_V": {"mean": -0.443, "standard_error": 0.079, "cells": 128, "mean_from_the_stack_with_no_layer": -0.178}, "r2SCAN": {"vacuum_step_hafnia_less_silica_eV": -1.168, "slab_gap_eV": 3.246, "highest_filled_state_shares": {"O": 0.96, "Si": 0.0, "Hf": 0.04, "Sr": 0.0, "Ti": 0.0}, "lowest_empty_state_shares": {"O": 0.18, "Si": 0.01, "Hf": 0.01, "Sr": 0.0, "Ti": 0.79}, "threshold_shift_V": -0.534, "largest_force_left_eV_per_angstrom": 0.102, "dopants": {"Sr": {"effective_coordination_number": 6.22, "oxygen_bond_angstrom": 2.571, "share_of_its_oxygens_on_Si": 0.33, "share_of_its_oxygens_on_Hf": 0.58}, "Ti": {"effective_coordination_number": 4.14, "oxygen_bond_angstrom": 1.856, "share_of_its_oxygens_on_Si": 0.25, "share_of_its_oxygens_on_Hf": 0.58}}, "Si_O_Si_bridges": 43, "oxygens_on_one_Si": 10, "O_O_bonds": 0}, "structure_from_the_learned_potentials": {"cell_angstrom": [10.5, 10.5, 29.0], "elements": "O O O O O Si Si Si Si O Si Si O O O O O O O O Si Si O O Si Si O O O O Si O O Si Si O O Si O O Si Si Si Si O Si O O O O O O Si Si O O O Si O O O O O Si O O O O O Si O O Hf O Hf Hf Hf Hf O O O O O O O O O O O Hf O O O O O O O O O O O O O O Hf Hf Hf O O O O O Hf Hf Hf O O O O O Hf Hf Hf Hf Hf Hf O Hf O Hf Hf O O O O O Hf Hf O O Hf O O O O Sr Ti O Ti Ti Ti O O O Ti O O Ti O O Sr O O O O O", "tags": "0110100111100100111001010110001111000011111110111000011100000000001110012211112111212112212221211212122112122121212112121221222211221111212221121111111111111111111111", "positions_angstrom": [[1.5, 6.109, 8.602], [0.191, 1.88, 11.505], [9.451, 0.994, 13.891], [9.453, 1.032, 5.275], [2.244, 7.424, 12.103], [4.208, 8.184, 6.28], [9.647, 2.476, 6.07], [5.786, 7.263, 13.3], [10.255, 9.572, 10.58], [3.714, 9.394, 10.537], [8.052, 4.898, 9.405], [3.072, 6.487, 8.469], [7.533, 4.379, 7.972], [7.209, 7.957, 13.117], [8.498, 3.562, 5.657], [2.8, 2.696, 7.594], [2.147, 1.661, 9.784], [9.61, 3.441, 12.979], [0.099, 5.522, 11.564], [9.347, 2.106, 7.633], [7.524, 4.675, 6.385], [9.377, 4.52, 11.736], [7.769, 8.031, 7.714], [1.206, 10.127, 11.105], [6.704, 9.218, 7.744], [0.055, 6.849, 8.937], [5.652, 5.657, 12.846], [3.265, 4.152, 5.51], [8.193, 6.123, 6.001], [9.105, 8.671, 5.474], [1.616, 1.183, 11.21], [4.034, 3.035, 14.164], [9.446, 0.205, 9.689], [6.476, 1.669, 12.038], [9.963, 10.041, 5.787], [0.976, 9.902, 5.267], [5.645, 8.907, 6.559], [2.952, 1.328, 8.459], [5.685, 0.691, 11.022], [7.499, 10.047, 15.27], [6.575, 4.809, 11.84], [3.541, 7.89, 11.207], [9.455, 1.836, 12.512], [2.652, 2.968, 13.403], [9.216, 6.014, 9.362], [2.338, 2.895, 6.038], [4.747, 7.943, 12.282], [3.635, 6.8, 9.982], [6.736, 5.313, 10.29], [3.351, 7.867, 7.634], [0.69, 3.065, 5.906], [9.98, 10.101, 7.409], [4.397, 5.188, 6.148], [4.958, 10.253, 9.913], [5.951, 9.196, 9.192], [2.691, 1.741, 12.279], [5.934, 4.643, 5.945], [2.359, 10.478, 5.882], [3.961, 5.355, 7.717], [3.424, 9.337, 5.46], [2.252, 0.192, 7.515], [2.692, 1.472, 5.288], [4.458, 0.77, 8.723], [8.807, 7.499, 6.607], [10.143, 7.243, 7.47], [4.354, 6.725, 5.534], [0.151, 8.166, 9.857], [8.84, 3.812, 10.376], [6.127, 3.257, 11.842], [9.003, 0.622, 8.19], [7.481, 0.161, 7.761], [9.313, 9.383, 11.848], [3.901, 4.928, 23.304], [5.051, 3.177, 23.729], [1.194, 0.163, 18.156], [5.68, 2.631, 18.231], [5.964, 8.414, 19.279], [0.08, 1.816, 15.686], [10.301, 3.186, 23.733], [6.177, 8.91, 17.322], [3.826, 9.344, 15.616], [2.186, 4.906, 18.36], [2.609, 3.184, 23.68], [0.279, 6.419, 17.437], [5.371, 4.928, 21.915], [9.168, 3.566, 19.253], [3.273, 6.705, 16.402], [5.37, 8.43, 21.912], [10.297, 10.185, 23.728], [7.965, 10.014, 17.287], [7.855, 10.184, 23.678], [7.897, 8.434, 21.721], [5.372, 1.431, 21.91], [6.313, 1.151, 13.549], [2.606, 10.181, 23.675], [7.149, 1.09, 18.575], [9.28, 8.461, 16.987], [2.65, 1.436, 21.72], [3.965, 3.251, 17.176], [2.648, 8.435, 21.716], [1.751, 10.396, 20.141], [5.048, 10.18, 23.725], [5.046, 6.678, 23.727], [5.9, 1.67, 16.383], [2.369, 6.967, 18.121], [1.236, 10.186, 22.202], [3.659, 0.64, 20.086], [7.899, 4.932, 21.723], [10.297, 6.682, 23.729], [5.44, 7.166, 14.878], [7.854, 6.687, 23.678], [1.207, 8.651, 18.221], [6.489, 3.18, 22.203], [8.591, 1.73, 19.726], [1.239, 3.187, 22.204], [1.291, 3.229, 20.055], [0.976, 0.138, 16.177], [7.901, 1.436, 21.722], [4.106, 2.562, 19.607], [7.858, 3.184, 23.68], [0.344, 4.861, 19.328], [3.898, 8.429, 23.301], [9.149, 8.433, 23.306], [7.468, 4.946, 19.513], [6.485, 6.68, 22.204], [9.152, 4.932, 23.307], [2.604, 6.685, 23.671], [3.904, 1.43, 23.304], [1.026, 6.671, 19.977], [8.537, 9.304, 13.655], [6.487, 10.181, 22.203], [0.12, 8.435, 21.916], [6.399, 6.584, 20.038], [6.758, 3.093, 20.093], [8.006, 8.839, 19.105], [8.685, 1.358, 16.428], [9.152, 1.435, 23.307], [9.848, 7.894, 18.843], [0.122, 1.439, 21.916], [2.65, 4.93, 21.718], [1.234, 6.684, 22.2], [1.163, 2.332, 17.508], [7.414, 3.418, 14.793], [0.12, 4.934, 21.914], [9.735, 0.348, 18.804], [3.533, 1.136, 15.631], [9.956, 7.025, 15.755], [9.954, 8.364, 14.514], [8.876, 4.513, 14.7], [4.614, 8.077, 16.33], [1.338, 5.978, 12.837], [2.292, 4.453, 12.811], [9.896, 3.759, 15.847], [5.416, 10.141, 20.123], [7.2, 1.543, 15.176], [0.306, 5.914, 14.345], [1.519, 2.419, 14.444], [2.61, 3.097, 18.393], [4.135, 7.886, 18.517], [8.436, 6.1, 15.549], [5.101, 4.71, 15.433], [9.077, 6.112, 19.328], [8.079, 1.562, 11.735], [8.071, 5.18, 12.48], [6.466, 4.402, 17.852], [3.176, 0.731, 18.151]]}, "structure_after_r2SCAN": {"cell_angstrom": [10.5, 10.5, 29.0], "elements": "O O O O O Si Si Si Si O Si Si O O O O O O O O Si Si O O Si Si O O O O Si O O Si Si O O Si O O Si Si Si Si O Si O O O O O O Si Si O O O Si O O O O O Si O O O O O Si O O Hf O Hf Hf Hf Hf O O O O O O O O O O O Hf O O O O O O O O O O O O O O Hf Hf Hf O O O O O Hf Hf Hf O O O O O Hf Hf Hf Hf Hf Hf O Hf O Hf Hf O O O O O Hf Hf O O Hf O O O O Sr Ti O Ti Ti Ti O O O Ti O O Ti O O Sr O O O O O", "tags": "0110100111100100111001010110001111000011111110111000011100000000001110012211112111212112212221211212122112122121212112121221222211221111212221121111111111111111111111", "positions_angstrom": [[1.5, 6.109, 8.602], [0.202, 1.756, 11.559], [9.429, 0.819, 13.925], [9.453, 1.032, 5.275], [2.249, 7.288, 12.12], [4.208, 8.184, 6.28], [9.647, 2.476, 6.07], [5.754, 7.078, 13.319], [10.215, 9.522, 10.574], [3.728, 9.336, 10.578], [8.085, 4.822, 9.418], [3.072, 6.487, 8.469], [7.533, 4.379, 7.972], [7.194, 7.747, 13.144], [8.498, 3.562, 5.657], [2.8, 2.696, 7.594], [2.149, 1.615, 9.801], [9.607, 3.282, 13.023], [0.121, 5.354, 11.621], [9.347, 2.106, 7.633], [7.524, 4.675, 6.385], [9.387, 4.364, 11.773], [7.769, 8.031, 7.714], [1.196, 10.028, 11.063], [6.704, 9.218, 7.744], [0.045, 6.814, 8.928], [5.617, 5.504, 12.805], [3.265, 4.152, 5.51], [8.193, 6.123, 6.001], [9.105, 8.671, 5.474], [1.624, 1.074, 11.212], [4.02, 2.767, 14.246], [9.434, 0.178, 9.686], [6.5, 1.537, 12.063], [9.963, 10.041, 5.787], [0.976, 9.902, 5.267], [5.645, 8.907, 6.559], [2.952, 1.328, 8.459], [5.692, 0.623, 11.014], [7.48, 9.776, 15.296], [6.586, 4.667, 11.844], [3.54, 7.816, 11.238], [9.461, 1.676, 12.556], [2.638, 2.748, 13.478], [9.248, 5.928, 9.352], [2.338, 2.895, 6.038], [4.734, 7.837, 12.332], [3.645, 6.77, 9.98], [6.763, 5.2, 10.309], [3.351, 7.867, 7.634], [0.69, 3.065, 5.906], [9.98, 10.101, 7.409], [4.397, 5.188, 6.148], [4.939, 10.213, 9.908], [5.938, 9.171, 9.18], [2.692, 1.569, 12.311], [5.934, 4.643, 5.945], [2.359, 10.478, 5.882], [3.961, 5.355, 7.717], [3.424, 9.337, 5.46], [2.252, 0.192, 7.515], [2.692, 1.472, 5.288], [4.458, 0.77, 8.723], [8.807, 7.499, 6.607], [10.143, 7.243, 7.47], [4.354, 6.725, 5.534], [0.078, 8.106, 9.873], [8.865, 3.717, 10.375], [6.131, 3.121, 11.886], [9.003, 0.622, 8.19], [7.481, 0.161, 7.761], [9.281, 9.352, 11.852], [3.8, 4.478, 23.351], [4.95, 2.727, 23.776], [1.125, -0.254, 18.174], [5.614, 2.22, 18.289], [5.923, 7.985, 19.309], [0.056, 1.534, 15.752], [10.2, 2.736, 23.78], [6.134, 8.522, 17.353], [3.7, 8.982, 15.756], [2.105, 4.496, 18.409], [2.508, 2.734, 23.726], [0.265, 6.089, 17.393], [5.271, 4.478, 21.962], [9.098, 3.118, 19.363], [3.281, 6.272, 16.447], [5.27, 7.98, 21.959], [10.197, 9.736, 23.774], [7.917, 9.651, 17.312], [7.755, 9.734, 23.725], [7.797, 7.984, 21.768], [5.271, 0.981, 21.957], [6.364, 0.929, 13.548], [2.506, 9.731, 23.722], [7.082, 0.671, 18.614], [9.274, 8.154, 16.998], [2.55, 0.986, 21.767], [3.909, 2.867, 17.257], [2.548, 7.985, 21.762], [1.652, 9.979, 20.17], [4.948, 9.73, 23.772], [4.945, 6.228, 23.774], [5.853, 1.338, 16.41], [2.315, 6.539, 18.129], [1.136, 9.736, 22.249], [3.569, 0.191, 20.133], [7.799, 4.482, 21.77], [10.196, 6.233, 23.776], [5.395, 6.912, 14.886], [7.754, 6.237, 23.725], [1.181, 8.246, 18.247], [6.389, 2.73, 22.25], [8.515, 1.288, 19.79], [1.139, 2.737, 22.251], [1.225, 2.803, 20.114], [0.936, -0.17, 16.184], [7.8, 0.986, 21.769], [4.033, 2.117, 19.671], [7.758, 2.734, 23.726], [0.276, 4.42, 19.375], [3.798, 7.979, 23.348], [9.048, 7.983, 23.353], [7.409, 4.52, 19.568], [6.385, 6.23, 22.25], [9.052, 4.483, 23.354], [2.504, 6.235, 23.718], [3.804, 0.98, 23.35], [0.911, 6.248, 20.005], [8.506, 9.114, 13.653], [6.387, 9.732, 22.25], [0.02, 7.985, 21.963], [6.334, 6.148, 20.078], [6.669, 2.659, 20.138], [7.958, 8.396, 19.11], [8.656, 1.062, 16.48], [9.052, 0.985, 23.354], [9.801, 7.465, 18.841], [0.022, 0.989, 21.963], [2.549, 4.48, 21.765], [1.134, 6.234, 22.246], [1.083, 1.962, 17.589], [7.391, 3.158, 14.867], [0.02, 4.484, 21.961], [9.655, -0.064, 18.831], [3.478, 0.794, 15.651], [9.959, 6.784, 15.734], [9.897, 8.134, 14.489], [8.852, 4.232, 14.756], [4.561, 7.72, 16.397], [1.39, 5.8, 12.867], [2.31, 4.247, 12.887], [9.888, 3.497, 15.902], [5.339, 9.698, 20.156], [7.182, 1.273, 15.231], [0.386, 5.717, 14.375], [1.497, 2.174, 14.499], [2.555, 2.685, 18.472], [4.089, 7.472, 18.552], [8.439, 5.849, 15.525], [5.076, 4.414, 15.531], [9.007, 5.665, 19.239], [8.097, 1.475, 11.746], [8.071, 5.012, 12.51], [6.403, 3.991, 17.91], [3.103, 0.319, 18.196]]}, "run_times": ["melt and quench of 2 cells with the learned potential PET-MAD, 64 runs (166 atoms): 2,059 to 6,243 s each on 4 vCPUs (AMD EPYC, Intel Xeon).", "r²SCAN relaxation, 128 runs (166 atoms): 95 to 902 s each on 16 vCPUs (AMD EPYC, Intel Xeon).", "HSE06 single point, 4 runs (166 atoms): 474 to 616 s each on 16 vCPUs (AMD EPYC)."]}